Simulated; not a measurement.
{"step": "MoCl4* + H* → MoCl3* + HCl*", "face": "tetragonal MoSi₂(112)", "about": "Part of a network of reactions for the thermal atomic layer deposition of MoSi2 on itself. The slab was cut from the crystal at rev-vdW-DF2's lattice (a = 3.215, c = 7.867 Å), and is 8.3 Å thick, with its lowest 57% of atoms held and Si outermost. In rev-vdW-DF2 it had the lowest surface energy of 19 endings of 9 low-index faces that aren't polar, each in its smallest cell, at chemical potentials midway between those of the film's equilibria with its two neighbouring solids. In rev-vdW-DF2's tests of this slab with Cl, CO and an adatom, a finer k-mesh than the energies' moved an energy of adsorption by up to 0.02 eV (1.8%), a wider cell (where the site was the same) by 0.03 eV (2.3%), and more held layers by 0.09 eV (7.4%), where the percentages are of those energies' mean size. Its outer atoms shift off their symmetric places, in patterns that lie within 0.02 eV a cell of one another. The film is taken to be this form of the crystal, though it may grow in another, or be amorphous.", "method": "Plane-wave PAW DFT in our DFT code. rev-vdW-DF2 made the structures and vibrations, from starts that learned potentials proposed, and r²SCAN+rVV10, optB88-vdW and RPBE are single points on those structures. optB88-vdW is close kin to rev-vdW-DF2, so their agreement shows little, and RPBE has no dispersion, so it binds large fragments too weakly. A star marks what is adsorbed. Each fragment is alone in its cell on a clean face, where a film that grows is crowded and rough. Energies are electronic, with no zero-point energy unless they say so. The slab is Mo24Si60, with its lowest 48 atoms held, in a cell of 1.24 nm² by 25 Å, with a dipole correction. Its k-mesh is 2×2 shifted for structures and 3×3 for energies, which are extrapolated from a Gaussian smearing of 0.2 eV. Each energy had a search for lower electronic states. rev-vdW-DF2's also tested for a magnet, and the other methods have spin only where it found one. Wavenumbers are with the slab held still, so by the reduced mass the stretch of a bond to one of its atoms is too low, by up to about half where that atom is much the lighter. Reactants and products are each at their lowest found, and apart, from runs that aren't among those timed here. For a metal complex that any cycle doses, a whole silane, H2, O2, O3 and N2O, that is only among the forms in which it lands from the gas. Atoms count as bonded within 1.22 times the sum of their covalent radii plus 0.1 Å, and hollows of different stacking aren't told apart.", "search": "The learned potential PET-MAD began 18 scans and 40 guesses with the bonds half made, and refined the lowest, which it also tried at 24 other places. Another learned potential climbed from 32 copies of the lowest tops. DFT tried 2 of the lowest paths, and a lower one may exist. Moves between sites and conformers are taken to be faster than the step. One calculator jumped between all these structures, which is the likely cause of any warning on its trajectory's energy.", "known_errors": ["Against 15 barriers of small molecules on Ru, Rh, Ir and NiAl, derived from measurements (three are those of functionals that match molecular beams, one of them RPBE), the mean absolute error was 0.41 eV (46% of the mean size) in rev-vdW-DF2, 0.50 (55%) in r²SCAN+rVV10, 0.35 (39%) in optB88-vdW and 0.16 (18%) in RPBE. On average rev-vdW-DF2 put the 7 from the gas 0.56 eV (77%) too low, the 5 splittings on the surface 0.29 eV (31%) too low and the 3 recombinations 0.28 eV (22%) too high. In rev-vdW-DF2, 29 differences between them of over 0.2 eV (0.87 on average) were 58% off, and 86% had the right sign. So rev-vdW-DF2 missed our pass mark (0.2 eV and 25%, with differences under 50% off and 85% right in sign). RPBE met it. Trends between faces are barely tested. No measured case had a halogen, a precursor or a large ligand, or was on Mo or a silicide.", "In all 26 whole reactions that were checked against tabulated enthalpies (of metal halides, carbonyls and RuO₄), all four methods put the way from the gaseous precursor to the film too far uphill, by a mean 1.6 to 1.9 eV a molecule (47% to 57% of the mean size). Their spread doesn't show this error, and how it's shared among the steps is unknown.", "A random 162 steps were searched again on PET-MAD alone, about three times as hard and from another seed. In rev-vdW-DF2 its top was over 0.1 eV lower (about 14% of a typical barrier) in 24, and that much higher in 11. Only 10 of the lower ones were converged saddles that lead to the products, and those were at most 0.5 eV lower.", "As a test of the program alone, VASP made r²SCAN+rVV10 single points on the same structures for 1099 steps of smaller fragments without spin. Its barriers differed from our DFT code's by a mean 0.004 eV (0.6% of their mean size), and by at most 0.03."], "outcome": "The top is a saddle that was converged on DFT's forces, with a negative curvature along its mode. DFT relaxations from its two sides gave the structures before and after it. Those could stop at 0.05 eV/Å, so either may be a shelf and no true minimum.", "top_above_the_reactants_eV": {"rev-vdW-DF2": 1.43, "r²SCAN+rVV10": 1.63, "optB88-vdW": 1.45, "RPBE": 1.33, "range": "0.30 eV, 21% of their mean size (0.20 eV without RPBE)"}, "reaction_energy_eV": {"rev-vdW-DF2": -0.37, "r²SCAN+rVV10": -0.23, "optB88-vdW": -0.19, "RPBE": -0.55, "range": "0.36 eV, 107% of their mean size (0.18 eV without RPBE)", "signs": "agree"}, "rates": {"about": "By transition-state theory, at kT/h over the highest in free energy of the top and the two sides, with no tunnelling, diffusion or count of equivalent paths. Where two fragments meet, a constant is per site, and is to be multiplied by both coverages. The adsorbate's atoms vibrate harmonically on a rigid slab, with imaginary modes and those under 50 cm⁻¹ raised to that, which understates the entropy of what is loosely bound.", "°C": [200, 300, 400], "forward": {"rev-vdW-DF2_zero_point_change_to_the_top_eV": -0.01, "rev-vdW-DF2_prefactor_over_the_top_at_300_°C_per_s": "1.7e+13", "log10_rate_constant_per_s": {"rev-vdW-DF2": [-1.9, 0.7, 2.6], "r²SCAN+rVV10": [-4.0, -0.9, 1.2], "optB88-vdW": [-2.1, 0.6, 2.5], "RPBE": [-0.9, 1.6, 3.4], "range": [3.1, 2.5, 2.2], "range_without_RPBE": [2.1, 1.6, 1.4]}}, "backward": {"rev-vdW-DF2_zero_point_change_to_the_top_eV": 0.0, "rev-vdW-DF2_prefactor_over_the_top_at_300_°C_per_s": "1.5e+12", "log10_rate_constant_per_s": {"rev-vdW-DF2": [-7.0, -3.7, -1.3], "r²SCAN+rVV10": [-7.6, -4.2, -1.7], "optB88-vdW": [-5.3, -2.3, -0.1], "RPBE": [-7.9, -4.4, -2.0], "range": [2.6, 2.1, 1.9], "range_without_RPBE": [2.3, 1.9, 1.6]}}}, "in_rev-vdW-DF2": {"apart": {"MoCl4*": "Mo to 1 Mo and 2 Si; Cl to 1 Si (×3)", "H*": "H to 1 Si", "MoCl3*": "Mo to 2 Mo and 5 Si; Cl to 1 Si (×3)", "HCl*": "no bond to the slab"}, "along_the_path": {"before": {"eV_against_the_top_on_the_structures_mesh": -1.24, "parting_Mo1–Cl5_Å": 2.34, "forming_Cl5–H6_Å": 3.0, "bonded": "Mo to 1 Mo and 2 Si; Cl to 1 Si; H to 1 Si"}, "top": {"eV_against_the_top_on_the_structures_mesh": 0.0, "parting_Mo1–Cl5_Å": 3.32, "forming_Cl5–H6_Å": 1.32, "bonded": "Mo to 1 Mo and 2 Si; Cl to 1 Si"}, "after": {"eV_against_the_top_on_the_structures_mesh": -0.06, "parting_Mo1–Cl5_Å": 5.1, "forming_Cl5–H6_Å": 1.31, "bonded": "Mo to 1 Mo and 2 Si; Cl to 1 Si"}}, "at_the_top": {"bonds_to_the_slab_Å": {"Mo1–Si(s)": [2.39, 2.46], "Mo1–Mo(s)": [3.15], "Cl3–Si(s)": [2.21]}, "own_bonds_Å": {"Mo1–Cl2": 2.37, "Mo1–Cl3": 2.63, "Mo1–Cl4": 2.27, "Cl5–H6": 1.32}, "bader_charge_e": -0.79, "bader_charges_e": {"Mo1": 0.94, "Cl2": -0.53, "Cl3": -0.66, "Cl4": -0.48, "Cl5": -0.33, "H6": 0.27}, "work_function_eV": {"clean": 4.58, "with_it": 5.13}, "d_band_centre_of_the_bonded_atoms_when_clean_eV": -0.28, "moment_of_the_cell_μB": 0.37, "largest_move_of_a_slab_atom_Å": 0.33, "wavenumbers_cm-1": "39i 38 43 66 76 85 92 106 128 137 177 198 247 300 307 370 424 2374", "structure_Å": "Mo1 0.00 0.00 1.66; Cl2 -1.77 1.36 2.47; Cl3 -1.84 -1.82 2.13; Cl4 1.91 0.75 2.64; Cl5 1.39 -2.70 3.00; H6 1.20 -3.40 1.89; Mo(s) -1.35 0.01 -1.18; Si(s) 0.98 -0.95 -0.39; Si(s) 0.25 1.76 0.06; Si(s) -2.58 -1.79 0.04"}}, "run_times": ["a search for a fragment's poses with the learned potential PET-MAD (89 atoms): 1,670 s on 16 vCPUs (AMD EPYC).", "a search for a step's saddles with the learned potential PET-MAD (90 atoms): 2,347 s on 16 vCPUs (AMD EPYC).", "rev-vdW-DF2 search for a saddle and its ends in our DFT code, with the learned potential PET-MAD choosing the steps (90 atoms): 2,477 s on 16 vCPUs (AMD EPYC).", "rev-vdW-DF2 relaxation of a slab in our DFT code (84 atoms): 23 s on 16 vCPUs (AMD EPYC).", "rev-vdW-DF2 single point on a slab in our DFT code, with a search for lower electronic states, 3 runs (84 to 90 atoms): 16 to 498 s each on 16 vCPUs (AMD EPYC).", "r²SCAN+rVV10 single point on a slab in our DFT code, with a search for lower electronic states, 2 runs (84 to 90 atoms): 92 to 353 s each on 16 vCPUs (AMD EPYC).", "optB88-vdW single point on a slab in our DFT code, with a search for lower electronic states, 2 runs (84 to 90 atoms): 29 to 291 s each on 16 vCPUs (AMD EPYC).", "RPBE single point on a slab in our DFT code, with a search for lower electronic states, 2 runs (84 to 90 atoms): 41 to 211 s each on 16 vCPUs (AMD EPYC).", "searches for saddles and their ends with a learned potential, and not DFT (90 atoms): 31 s on one shared H100.", "rev-vdW-DF2 force constants of an adsorbate by finite differences in our DFT code (90 atoms): 626 s on 16 vCPUs (AMD EPYC)."]}